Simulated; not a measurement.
{"formula": "Fe2VO3(PO4)", "space_group": "Cm", "property": "refractive index and optical absorption", "method": {"name": "r²SCAN+U by independent particles, moved to HSE06's gap, without excitons, local fields, phonons or spin–orbit coupling", "program": "dft", "known_error": "We have no test on magnets, and in our tests on 54 other crystals with direct gaps over 1.2 eV, it missed the refractive index measured below the gap by 3% on average."}, "notes": ["In a magnet one shift for all transitions is crude, and those within an ion's own shell, which colour many such crystals, are missing.", "The onsets share the error of HSE06's gap. In our tests on 44 magnetic insulators of 3d metals, HSE06 missed the measured gap, mostly an edge of absorption, by 0.7 eV on average, and was usually too wide.", "Coordinates of k are in the reciprocal axes of the conventional cell.", "The remaining notes are on the crystal's structure and ground state.", "In our tests on oxides, the gap in r²SCAN with a U missed measured ones by 0.5 eV on average, and was about as often too wide as too narrow.", "r²SCAN+U can choose the wrong magnetic order, or give one to a crystal that really has none."], "caution": "The crystal's structure or ground state is in some doubt; see the notes after the results.", "values": {"refractive_index_at_long_wavelengths": 2.09, "electronic_permittivity": 4.36, "refractive_index_at_589_nm": 2.32, "refractive_index_at_589_nm_by_polarisation": {"at 11° from a": 2.12, "at 22° from c": 2.38, "along b": 2.44}, "birefringence_at_long_wavelengths": 0.167, "birefringence_at_589_nm": 0.321, "abbe_number": null, "onset_of_direct_absorption_at_1_per_μm_eV": 2.02, "onset_above_band_gap_eV": 0.36, "onset_of_direct_absorption_at_10_per_μm_eV": 2.92, "direct_absorption_at_589_nm_per_μm": 2.1, "efficiency_of_an_ideal_solar_cell_0.5_μm_thick_by_direct_absorption_percent": 17.2}, "structure": {"cell": {"a": 6.428, "b": 8.59, "c": 4.72, "beta": 101.43}, "sites": [["Fe", "4b", 0, 0.1916, 0], ["V", "2a", 0.2621, 0, 0.5944], ["P", "2a", 0.7341, 0, 0.4053], ["O", "2a", 0.1279, 0, 0.2471], ["O", "2a", 0.5303, 0, 0.533], ["O", "2a", 0.9165, 0, 0.6741], ["O", "4b", 0.2376, 0.3528, 0.2214], ["O", "4b", 0.2599, 0.1681, 0.7879]], "relaxed_in": "r²SCAN+U (U = 2.5 eV on Fe and 1 eV on V)", "starting_structure": "a calculated one from the Open Quantum Materials Database"}, "ground_state": {"method": "r²SCAN+U", "program": "dft", "energy_above_hull_meV_per_atom": 20, "magnetic_order": "ferromagnetic", "kind_of_order_is_decided_in_this_method": false}, "notes_on_the_results": {"notes": ["Every transition is moved up by 0.59 eV, which makes the least direct gap 1.90 eV, as in HSE06. The band gap in HSE06 is 1.66 eV, and without a phonon or the flip of a spin nothing is absorbed between the two.", "The transition across r²SCAN+U's least direct gap, at the zone-boundary point k = (0, 1, 0.5), is weak: its Kane energy 2|p|²/m is 0.01 eV, as a mean over polarisations. No transition at that point up to 3.0 eV higher has a mean Kane energy of 1 eV.", "Some polarisation reaches 1 per μm at 1.99 eV, and at 2.18 eV all of them do, a spread of 0.19 eV. The first polarisation lies along b and the last at 5° from a, 90° apart.", "Up to 9 eV, the mean ε₂, smoothed, has 6 peaks, of which the lowest in energy and the most prominent are 0.65 at 2.3 eV, 2.3 at 3.0 eV, 3.1 at 5.2 eV and 3.4 at 7.3 eV.", "Light of 589 nm lies above the direct gap, so the index there is the real part of a complex one, which we haven't tested and which can change fast with the wavelength. The mean index doesn't rise from 656 nm to 486, where it is 2.25 and 2.24, so it has no Abbe number.", "Sunlight (AM1.5G) offers 23.7 mA/cm² above the band gap of 1.66 eV, of which a film 500 nm thick on a mirror, with no reflection at its front, absorbs 13.9 by direct transitions. With only the radiative loss of a perfect absorber with that gap, a film's efficiency would be 17.2%.", "The remaining notes are on the crystal's structure and ground state.", "The magnetic order is undecided, since the lowest states are too close to rank with confidence."]}, "run_times": {"this_property": ["HSE06 single point with band energies (11 atoms, 75 k-points, bands at 6 k-points, spin-polarised): 70 s on 16 vCPUs (AMD EPYC).", "r²SCAN+U single point with independent-particle optics, 2 runs (11 atoms, 384 k-points, spin-polarised): 89 s (1 k-point for the optics, 30 empty bands) and 5.8 min (45 empty bands) on 16 vCPUs (AMD EPYC).", "Together these used 2.3 vCPU-hours."]}}